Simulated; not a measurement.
{"formula": "Ba2LaNpS6", "space_group": "P2_1/c", "property": "Mössbauer parameters", "of": {"nucleus": "237Np"}, "method": {"name": "r²SCAN+rVV10", "program": "dft", "known_error": "In our tests its isomer shifts missed 6 measured ones by 6 mm/s on average, of a range of 92."}, "notes": ["The parameters are for atoms at rest. They are calculated with harder PAW data than usual. Velocities are for the γ ray of 59.54 keV. The coupling is eQVzz, for the ground level's tabulated quadrupole moment Q of +3886 mb (Stone, IAEA, INDC(NDS)-0833, 2021).", "The isomer shift is against NpAl₂, from the density at the nucleus by a straight line that is fitted to the measured shifts of 6 sites. So few sites, of which only one is in a metal, make the known error itself unsure. The one of Np(VI) was missed by 16 mm/s when it was left out of the fit. We haven't compared this nucleus's calculated couplings with measured ones.", "Spin–orbit coupling is left out, which can move the gradients at and beside Np. In our tests it moved some heavy elements' by next to nothing, and Bi's in Bi₂Se₃ by over half.", "The gradients are those of the magnetic state, whose order, uneven filling of the orbitals or slight distortion can give a site a gradient or an asymmetry that the structure's symmetry forbids.", "The remaining notes are on the crystal's structure and ground state.", "A partly filled 5f shell has several states in r²SCAN, and a calculation can end in one that is up to 0.1 eV per atom above the lowest, with another gap and another ranking of the magnetic orders.", "The ground state's moments on neptunium are the spins alone, without the orbital moments that spin–orbit coupling brings. The real moments on neptunium, and their order, may be quite different, or they may vanish.", "r²SCAN puts the filled 5f levels of neptunium too high and the empty ones too low, so the real gap may be much wider than r²SCAN's.", "r²SCAN+rVV10 can choose the wrong magnetic order, or give one to a crystal that really has none."], "values": {"sites": {"Np": {"isomer_shift_mm_per_s": -22, "quadrupole_coupling_mm_per_s": null}}}, "structure": {"cell": {"a": 7.263, "b": 7.569, "c": 12.639, "beta": 124.58}, "sites": [["Ba", "4e", 0.2698, 0.0661, 0.7506], ["La", "2a", 0, 0, 0], ["Np", "2d", 0.5, 0, 0.5], ["S", "4e", 0.1632, 0.0278, 0.2619], ["S", "4e", 0.2584, 0.6886, 0.049], ["S", "4e", 0.3656, 0.2121, 0.0528]], "relaxed_in": "r²SCAN+rVV10", "starting_structure": "a calculated one from the Alexandria database"}, "ground_state": {"method": "r²SCAN+rVV10", "program": "dft", "energy_above_hull_meV_per_atom": 77, "magnetic_order": "antiferromagnetic"}, "notes_on_the_results": {"notes": ["At Np the calculation gives a quadrupole coupling eQVzz of +13.36 mm/s, from Vzz = +6.83 at 51° to its shortest bond (to S) and η = 0.48, with Vzz in 10²¹ V/m².", "No quadrupole coupling is given as a value, since the f shell may be partly filled, and this calculation can't be relied on for which of its orbitals are filled.", "No hyperfine field is given, since at Np it usually comes mostly from the 5f electrons' orbital moment, which needs spin–orbit coupling."]}, "run_times": {"this_property": ["r²SCAN+rVV10 single point with electric field gradients (40 atoms, 36 k-points, spin-polarised, 800 eV cutoff): 5.9 min on 32 vCPUs (Intel Xeon)."]}}